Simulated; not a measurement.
{"fragment": "SiCl", "formula": "SiCl", "face": "tetragonal MoSi₂(110)", "about": "Part of a network of reactions for the thermal atomic layer deposition of MoSi2 on itself. The slab was cut from the crystal at rev-vdW-DF2's lattice (a = 3.215, c = 7.867 Å), and is 6.8 Å thick, with its lowest 50% of atoms held and Mo and Si outermost. In rev-vdW-DF2 its surface energy is 8% above that of the lowest face that was tried, (112), at chemical potentials midway between those of the film's equilibria with its two neighbouring solids. In rev-vdW-DF2's tests of this slab with Cl, CO and an adatom, a finer k-mesh than the energies' moved an energy of adsorption by up to 0.005 eV (0.2%), a wider cell (where the site was the same) by 0.007 eV (0.3%), and more held layers by 0.04 eV (2.1%), where the percentages are of those energies' mean size. The film is taken to be this form of the crystal, though it may grow in another, or be amorphous.", "method": "Plane-wave PAW DFT. rev-vdW-DF2 made the structures and vibrations, from starts that learned potentials proposed, and r²SCAN+rVV10, optB88-vdW and RPBE are single points on those structures. optB88-vdW is close kin to rev-vdW-DF2, so their agreement shows little, and RPBE has no dispersion, so it binds large fragments too weakly. A star marks what is adsorbed. Each fragment is alone in its cell on a clean face, where a film that grows is crowded and rough. Energies are electronic, with no zero-point energy unless they say so. The slab is Mo28Si56, with its lowest 42 atoms held, in a cell of 1.25 nm² by 22.5 Å, with a dipole correction. Its k-mesh is 2×2 shifted for structures and 3×3 for energies, which are extrapolated from a Gaussian smearing of 0.2 eV. Each energy had a search for lower electronic states. rev-vdW-DF2's also tested for a magnet, and the other methods have spin only where it found one. Free molecules and solids were relaxed in rev-vdW-DF2 too, in cells and meshes of their own, and each method has one cutoff for them and the slab. Atoms count as bonded within 1.22 times the sum of their covalent radii plus 0.1 Å, and hollows of different stacking aren't told apart. Wavenumbers are with the slab held still, so by the reduced mass the stretch of a bond to one of its atoms is too low, by up to about half where that atom is much the lighter.", "search": "The learned potential PET-MAD relaxed 40 starts, which were made by docking it at random sites. It then tried 16 changes to the lowest. Another learned potential relaxed 48 more starts. DFT relaxed 4 of the proposed structures.", "known_errors": ["Against 9 binding energies of H, O and small molecules on Ru, Rh and Ir, derived from measurements, the mean absolute error was 0.33 eV (29% of the mean size) in rev-vdW-DF2, 0.49 (43%) in r²SCAN+rVV10, 0.33 (29%) in optB88-vdW and 0.29 (25%) in RPBE. In rev-vdW-DF2, all of them were too strong. RPBE's error is mostly that of NH₃ and two alkanes, which it binds too weakly or not at all. In rev-vdW-DF2, 7 differences between them of over 0.2 eV (0.61 on average) were 25% off, and 100% had the right sign. So rev-vdW-DF2 missed our pass mark (0.2 eV and 25%, with differences under 50% off and 85% right in sign). Trends between faces are barely tested. No measured case had a halogen, a precursor or a large ligand, or was on Mo or a compound.", "A random 75 early fragments were searched again, about three times as hard and from another seed. In rev-vdW-DF2 that found a state over 0.1 eV lower (3% of a mean formation energy) in 6 of them, by at most 0.8 eV. The larger ones among them had had about 50 to 65 starts on PET-MAD, where later ones have 112."], "first_starts_that_became_something_else_on_PET-MAD": {"Cl* + Si*": 15}, "formation_energy_eV": {"reaction": "SiH4(g) + HCl(g) → SiCl* + 2.5 H2(g)", "rev-vdW-DF2": -1.57, "r²SCAN+rVV10": -1.62, "optB88-vdW": -1.51, "RPBE": -1.12, "range": "0.50 eV, 34% of their mean size (0.11 eV without RPBE)", "signs": "agree"}, "in_rev-vdW-DF2": {"bonded": "Si to 2 Mo and 2 Si", "bonds_to_the_slab_Å": {"Si1–Si(s)": [2.26, 2.26], "Si1–Mo(s)": [2.83, 2.84]}, "own_bonds_Å": {"Si1–Cl2": 2.08}, "bader_charge_e": -0.37, "bader_charges_e": {"Si1": 0.36, "Cl2": -0.73}, "work_function_eV": {"clean": 4.45, "with_it": 4.76}, "d_band_centre_of_the_bonded_atoms_when_clean_eV": -0.11, "largest_move_of_a_slab_atom_Å": 0.24, "wavenumbers_cm-1": "49 50 96 209 336 573", "poses_and_their_eV_above_it_on_the_structures_mesh": [["Si to 2 Mo and 2 Si", 0.0], ["Si to 2 Mo and 2 Si; Cl to 1 Mo", 0.03], ["Si to 2 Mo and 2 Si", 0.19]], "structure_Å": "Si1 0.00 0.00 1.67; Cl2 0.00 0.02 3.74; Si(s) 1.48 -0.28 -0.02; Si(s) -1.47 0.30 -0.02; Mo(s) -0.43 -2.22 -0.04; Mo(s) 0.43 2.23 -0.04"}, "run_times": ["a search for a fragment's poses with the learned potential PET-MAD (86 atoms): 76 s on 16 vCPUs (AMD EPYC).", "relaxations with a learned potential, and not DFT (86 atoms): 7 s on one shared H100.", "rev-vdW-DF2 relaxation of a slab, 5 runs (84 to 86 atoms): 23 to 116 s each on 16 vCPUs (AMD EPYC, Intel Xeon).", "rev-vdW-DF2 single point on a slab, with a search for lower electronic states, 4 runs (84 to 86 atoms): 35 to 324 s each on 16 vCPUs (AMD EPYC, Intel Xeon).", "r²SCAN+rVV10 single point on a slab, with a search for lower electronic states, 2 runs (84 to 86 atoms): 233 to 251 s each on 16 vCPUs (Intel Xeon).", "optB88-vdW single point on a slab, with a search for lower electronic states, 2 runs (84 to 86 atoms): 63 to 90 s each on 16 vCPUs (Intel Xeon).", "RPBE single point on a slab, with a search for lower electronic states, 2 runs (84 to 86 atoms): 52 to 101 s each on 16 vCPUs (AMD EPYC, Intel Xeon).", "rev-vdW-DF2 force constants of an adsorbate by finite differences in the DFT code (86 atoms): 135 s on 16 vCPUs (AMD EPYC)."]}